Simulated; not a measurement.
{"formula": "CaFeOSe", "space_group": "Pnma", "property": "lattice thermal conductivity", "of": {"temperature_K": 300}, "method": {"name": "the phonons' Boltzmann equation with three-phonon, four-phonon and isotope scattering but none by spins, and wave-like tunnelling between branches, on forces from r²SCAN", "program": "The DFT code, phono3py 4.13 and FourPhonon 1.3, with our own scripts for the force constants", "known_error": "In our test of r²SCAN near 300 K on 44 crystals that are bonded in three dimensions, it lay typically 13% above single crystals' measured values and 50% above polycrystals', and one in ten was off by a factor of 2. None of those was a metal or a magnet, or held hydrogen."}, "notes": ["The crystal is taken as perfectly ordered, and any mixing of its elements on one kind of site, as in a solid solution, would usually lower the conductivity, and greatly if their masses differ widely.", "The conductivity is a mean over directions, for the perfect lattice as it is at 0 K, whether or not that survives to this temperature.", "The force constants were fitted to the forces in 86 randomly displaced supercells, with Born charges found by perturbation theory with PBEsol+U, on the crystal as relaxed in that, with a U of 3.5 eV on Fe.", "The forces are those of the antiferromagnetic state that was calculated, at 0 K. Heat that the spins carry is left out, and so is their scattering of phonons. That scattering would lower the lattice's part, above all where the spins are disordered. In our test at 300 K, MnF₂, MnO and MnTe, and NiO and Fe₂O₃ with a U, came out at 0.7 to 1.4 times their measured conductivities, but Cr₂O₃ at 3.4 times.", "The strongest bonds set the cubic forces' share, which says little of a loosely held atom.", "The carriers' medians are weighted by the heat that each mode carries, and that of the free path needn't be the product of the other two. These medians follow whichever modes still carry the heat, so more scattering can raise them.", "Branches are counted from the lowest at each wavevector.", "The phonons' mesh has 585 wavevectors, and a listed mode's share of the heat is that of all its equivalent wavevectors together. The modes nearest Γ also stand for the longer waves that the mesh misses, so their shares, and those of the lowest frequencies, depend on the mesh.", "Tunnelling between branches is in the conductivity, and is left out of the shares of the heat and of the medians.", "The heat capacity and the diffusivity too are the vibrations' alone.", "Wavevectors q are in the reciprocal axes of the conventional cell.", "The remaining notes are on the crystal's structure and ground state.", "r²SCAN can choose the wrong magnetic order, or give one to a crystal that really has none.", "r²SCAN puts the magnetic metals Cr, Fe and Co too low in energy beside many of their compounds, so this crystal's energy above the hull may be too high."], "caution": "The crystal's structure or ground state is in some doubt; see the notes after the results.", "structure": {"cell": {"a": 5.897, "b": 3.91, "c": 13.034}, "sites": [["Ca", "4c", 0.2467, 0.25, 0.0818], ["Fe", "4c", 0.1137, 0.25, 0.7928], ["O", "4c", 0.2995, 0.25, 0.6751], ["Se", "4c", 0.2432, 0.25, 0.4029]], "relaxed_in": "r²SCAN", "starting_structure": "a calculated one from the Materials Project"}, "values": {"conductivity_W_per_m_K": 4.9, "conductivity_by_axis_W_per_m_K": {"a": 5.1, "b": 5.7, "c": 4.0}, "isotopically_pure_conductivity_W_per_m_K": 5.0, "conductivity_in_100_nm_grains_W_per_m_K": 3.0, "conductivity_by_axis_within_one_100_nm_grain_W_per_m_K": {"a": 3.3, "b": 3.3, "c": 2.5}, "frequency_below_which_heat_is_carried_in_100_nm_grains_cm-1": {"50%": 63, "90%": 162}, "percent_of_heat_by_the_lowest_three_branches_in_100_nm_grains": 51, "lattice_thermal_diffusivity_mm2_per_s": 2.5, "isochoric_heat_capacity_MJ_per_m3_K": 1.95, "heat_carriers": {"median_free_path_nm": 41, "median_speed_km_per_s": 2.3, "median_lifetime_ps": 15, "percent_of_heat_capacity_that_carries_half_the_heat": 0.9}, "frequency_below_which_heat_is_carried_cm-1": {"50%": 44, "90%": 131}, "percent_of_heat_by_frequency_cm-1": {"0 to 20": 20, "20 to 40": 24, "40 to 60": 21, "60 to 80": 14, "80 to 100": 5, "100 to 120": 5, "120 to 140": 2, "140 to 160": 3, "160 to 180": 1, "over 180": 5}, "percent_of_heat_by_branch": {"1": 31, "2": 23, "3": 14, "4": 5, "5": 3, "6": 3, "7 to 48": 21}, "modes_that_carry_the_most_heat": [{"branch": 1, "at": "q = (0, 1/13, 0)", "equivalent_wavevectors": 2, "frequency_cm-1": 16, "speed_km_per_s": 2.5, "lifetime_ps": 400, "percent_of_heat": 5.0}, {"branch": 2, "at": "q = (1/9, 0, 0)", "equivalent_wavevectors": 2, "frequency_cm-1": 15, "speed_km_per_s": 2.4, "lifetime_ps": 420, "percent_of_heat": 4.5}, {"branch": 2, "at": "q = (0, 1/13, 1/5)", "equivalent_wavevectors": 4, "frequency_cm-1": 20, "speed_km_per_s": 2.4, "lifetime_ps": 190, "percent_of_heat": 3.5}, {"branch": 1, "at": "q = (0, 0, 1/5)", "equivalent_wavevectors": 2, "frequency_cm-1": 12, "speed_km_per_s": 2.3, "lifetime_ps": 360, "percent_of_heat": 2.9}, {"branch": 1, "at": "q = (1/9, 1/13, 1/5)", "equivalent_wavevectors": 8, "frequency_cm-1": 24, "speed_km_per_s": 2.4, "lifetime_ps": 76, "percent_of_heat": 2.5}, {"branch": 1, "at": "q = (0, 1/13, 1/5)", "equivalent_wavevectors": 4, "frequency_cm-1": 19, "speed_km_per_s": 2.4, "lifetime_ps": 110, "percent_of_heat": 2.1}, {"branch": 1, "at": "q = (1/9, 0, 0)", "equivalent_wavevectors": 2, "frequency_cm-1": 14, "speed_km_per_s": 2.2, "lifetime_ps": 200, "percent_of_heat": 1.9}, {"branch": 3, "at": "q = (0, 0, 1/5)", "equivalent_wavevectors": 2, "frequency_cm-1": 23, "speed_km_per_s": 4.5, "lifetime_ps": 56, "percent_of_heat": 1.6}], "heat_capacity_weighted_anharmonic_linewidth_percent_of_frequency": 1.7, "cubic_forces_at_classical_thermal_displacements_percent_of_harmonic": 22, "four_phonon_percent_of_heat_carrying_phonons_scattering": 9, "tunnelling_percent_of_conductivity": 4}, "ground_state": {"method": "r²SCAN", "program": "dft", "energy_above_hull_meV_per_atom": 45, "magnetic_order": "antiferromagnetic"}, "notes_on_the_results": {"notes": ["The conductivity would be 10% higher without four-phonon scattering, and unchanged in the relaxation-time approximation.", "Our own correction for the longest sound waves, which phono3py's mesh samples poorly, gives 13% of the conductivity.", "The grains' walls are taken to scatter every phonon. The conductivity in grains includes 0.18 W/(m K) of tunnelling, which was calculated again with the walls' scattering added to the modes' widths. The values by axis within one grain include tunnelling.", "Tunnelling isn't calculated again for the mean values without four-phonon scattering and with one isotope of each element, but is held at 0.18 W/(m K).", "By the fitted force constants, the lowest optical mode at Γ is 51 cm⁻¹, with 53% of its kinetic energy on Fe and 30% on Se; and the lowest mode of the waves that double the cell, at q = (0, 0, 1/2), is 30 cm⁻¹, moving the atoms mostly along a, with 43% of its kinetic energy on Se, 29% on Fe and 20% on Ca. Under 40 cm⁻¹ the fit can be off by tens of cm⁻¹, and can hide a weak instability. A mode can be low because its atoms are heavy, so these shares needn't show which atom is held most loosely.", "A separate calculation of its harmonic spectrum, by frozen waves, found no imaginary mode at its own wavevectors.", "The remaining notes are on the crystal's structure and ground state.", "Without a U, the gap in r²SCAN of a compound with moments on an open d shell can be several times too narrow."]}, "run_times": {"this_property": ["Drawing of randomly displaced supercells: 1 s on 4 vCPUs (AMD EPYC).", "r²SCAN single point, 90 runs (spin-polarised): from 30 s (48 atoms, 10 k-points) to 2.1 min (80 atoms, 10 k-points) on 16 vCPUs, summing to 1.7 h.", "PBEsol+U single point, 5 runs (16 atoms, spin-polarised): from 15 s (24 k-points, light settings) to 62 s (140 k-points) on 4 vCPUs (AMD EPYC), summing to 2.4 min.", "PBEsol+U search for the lowest filling of the orbitals, 2 runs (16 atoms, 8 k-points, spin-polarised, light settings): 11 to 34 s each on 4 vCPUs (AMD EPYC).", "PBEsol+U relaxation (16 atoms, 32 k-points, spin-polarised, 5 steps): 46 s on 4 vCPUs (AMD EPYC).", "PBEsol+U single point with band energies (16 atoms, 140 k-points, bands at 78 k-points, spin-polarised): 32 s on 16 vCPUs (AMD EPYC).", "PBEsol+U single point with band energies (16 atoms, 140 k-points, bands at 4 k-points, spin-polarised): 43 s on 4 vCPUs (AMD EPYC).", "PBEsol+U DFPT permittivity and Born charges with their ground state (16 atoms, 48 k-points, further k-points of its own for the field's response, spin-polarised): 95 s on 16 vCPUs (AMD EPYC).", "phono3py and FourPhonon, phonon Boltzmann transport with three-phonon scattering and randomly sampled four-phonon processes, after a fit of force constants to given forces (16 atoms, 585 three-phonon q-points): 4.6 min on 16 vCPUs (Intel Xeon).", "Together these used 29 vCPU-hours."]}}